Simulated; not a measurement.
{"formula": "Mn2Ge", "space_group": "Pnma", "property": "orbital make-up of the electronic states", "method": {"name": "r²SCAN, with Löwdin's projections of the states", "program": "our DFT code", "known_error": "In our tests on 61 crystals, our DFT code and VASP agreed within 0.05 eV on a centre and 1 point on a share nine times in ten, but another choice of orbitals often changes a share by 10 to 60% of itself, and typically moves a centre by 0.1 eV, or by 0.3 for an early metal's d and 0.7 for a metal's p."}, "notes": ["Our DFT code projects the states on free atoms' orbitals, made orthogonal by Löwdin's method, and our own script averages over energy, so counts and shares are approximate.", "A shell's centre is the mean energy of the middle 80% of its filled states, over all its element's atoms, and its marks are the means around their 10% and 90% points. Its count includes its share of the bonds, so a formally empty shell has one too.", "Energies are from the Fermi level, and states are counted down to −12 eV, or −17 for Ge 4s and Ge 4p. A shell may have gaps between its marks, so its centre is a mean and needn't be a level. Weight in a distant band can pull a mark far out, and the centre too.", "Densities of states are of both spins, and are converged to about 5%, except beside narrow peaks and in dips. Those at the Fermi level are averaged over about 0.1 eV, so beside a steep edge they take in its tail.", "The rest of the states lies in shells that aren't named, such as most elements' outer s, or in no orbital, as between the atoms. Most metals' empty p shells aren't projected on, so their neighbours' counts and shares take in part of that weight.", "The remaining notes are on the crystal's structure and ground state.", "r²SCAN can give a metal moments that are too large, or that the real one lacks, and can choose the wrong order.", "r²SCAN's large moments on Mn made several metals' volumes over 5% too large in our tests."], "values": {"filled_shells": {"Mn 3d": {"electrons_per_atom": 5.7, "centre_eV": -2.95, "lower_mark_eV": -4.6, "upper_mark_eV": -1.0}, "Ge 4s": {"electrons_per_atom": 1.5, "centre_eV": -9.51, "lower_mark_eV": -10.8, "upper_mark_eV": -4.8}, "Ge 4p": {"electrons_per_atom": 3.5, "centre_eV": -3.63, "lower_mark_eV": -5.9, "upper_mark_eV": -0.9}}, "states_at_the_fermi_level_per_eV_per_atom": 0.61, "mean_states_per_eV_per_atom_in_ranges_from_the_fermi_level": {"−1.5 to 0 eV": 0.6, "−0.3 to 0 eV": 0.61, "0 to 0.3 eV": 0.61, "0 to 1.5 eV": 0.63}, "shares_at_the_fermi_level_percent": {"Mn 3d": 69, "Ge 4p": 21, "Ge 4s": 1, "the rest": 9}, "states_at_the_fermi_level_per_eV_per_atom_of_its_element": {"Mn 3d": 0.64, "Ge 4s": 0.019, "Ge 4p": 0.38}}, "structure": {"cell": {"a": 6.089, "b": 3.828, "c": 7.711}, "sites": [["Mn", "4c", 0.047, 0.25, 0.1912], ["Mn", "4c", 0.1469, 0.25, 0.5591], ["Ge", "4c", 0.238, 0.25, 0.8751]], "relaxed_in": "r²SCAN", "starting_structure": "a calculated one from the Open Quantum Materials Database"}, "ground_state": {"method": "r²SCAN", "program": "our DFT code", "energy_above_hull_meV_per_atom": 13, "magnetic_order": "antiferromagnetic"}, "notes_on_the_results": {"notes": ["Within 1.5 eV of the Fermi level the density of states, per eV and atom and averaged over about 0.1 eV, is highest (0.87) at the upper end of that range. Within 1.5 eV of the Fermi level it is lowest (0.46) at −0.40 eV."]}, "run_times": {"this_property": ["Our DFT code, r²SCAN single point with density of states (12 atoms, 270 k-points, 1,683-point k-mesh for the density of states, spin-polarised): 94 s on 16 vCPUs (AMD EPYC)."]}}